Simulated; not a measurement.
{"formula": "Pt3AuO6", "space_group": "Cmmm", "property": "orbital make-up of the electronic states", "method": {"name": "r²SCAN, with Löwdin's projections of the states", "program": "our DFT code", "known_error": "In our tests on 61 crystals, our DFT code and VASP agreed within 0.05 eV on a centre and 1 point on a share nine times in ten, but another choice of orbitals often changes a share by 10 to 60% of itself, and typically moves a centre by 0.1 eV, or by 0.3 for an early metal's d and 0.7 for a metal's p."}, "notes": ["Our DFT code projects the states on free atoms' orbitals, made orthogonal by Löwdin's method, and our own script averages over energy, so counts and shares are approximate.", "A shell's centre is the mean energy of the middle 80% of its filled states, over all its element's atoms, and its marks are the means around their 10% and 90% points. Its count includes its share of the bonds, so a formally empty shell has one too.", "What a shell has below the lowest energy that is counted, as in the 2s bands of N, O and F, is left out, so its count can be short.", "Energies are from the Fermi level, and states are counted down to −12 eV. A shell may have gaps between its marks, so its centre is a mean and needn't be a level. Weight in a distant band can pull a mark far out, and the centre too.", "Densities of states are of both spins, and are converged to about 5%, except beside narrow peaks and in dips. Those at the Fermi level are averaged over about 0.1 eV, so beside a steep edge they take in its tail.", "The rest of the states lies in shells that aren't named, such as most elements' outer s, or in no orbital, as between the atoms. Most metals' empty p shells aren't projected on, so their neighbours' counts and shares take in part of that weight.", "These states are calculated without spin–orbit coupling, which would split Au 5d and Pt 5d.", "The remaining notes are on the crystal's structure and ground state.", "Without a U, r²SCAN can turn an insulating oxide or halide with moments into a metal.", "r²SCAN can give a metal moments that are too large, or that the real one lacks, and can choose the wrong order."], "structure": {"cell": {"a": 7.306, "b": 10.348, "c": 3.124}, "sites": [["Pt", "2a", 0, 0, 0], ["Pt", "4f", 0.25, 0.25, 0.5], ["Au", "2b", 0.5, 0, 0], ["O", "4j", 0, 0.3384, 0.5], ["O", "8p", 0.1988, 0.1314, 0]], "relaxed_in": "r²SCAN", "starting_structure": "a calculated one from the Alexandria database"}, "values": {"filled_shells": {"Pt 5d": {"electrons_per_atom": 7.8, "centre_eV": -4.01, "lower_mark_eV": -8.0, "upper_mark_eV": -1.3}, "Au 5d": {"electrons_per_atom": 9.4, "centre_eV": -2.87, "lower_mark_eV": -5.8, "upper_mark_eV": -1.0}, "O 2p": {"electrons_per_atom": 4.9, "centre_eV": -5.26, "lower_mark_eV": -8.1, "upper_mark_eV": -1.5}}, "states_at_the_fermi_level_per_eV_per_atom": 0.15, "mean_states_per_eV_per_atom_in_ranges_from_the_fermi_level": {"−1.5 to 0 eV": 0.53, "−0.3 to 0 eV": 0.15, "0 to 0.3 eV": 0.14, "0 to 1.5 eV": 0.25}, "shares_at_the_fermi_level_percent": {"Pt 5d": 44, "O 2p": 27, "Au 5d": 21, "the rest": 9}, "states_at_the_fermi_level_per_eV_per_atom_of_its_element": {"Pt 5d": 0.22, "Au 5d": 0.32, "O 2p": 0.069}}, "ground_state": {"method": "r²SCAN", "program": "our DFT code", "energy_above_hull_meV_per_atom": 102, "magnetic_order": "ferromagnetic"}, "notes_on_the_results": {"notes": ["Within 1.5 eV of the Fermi level the density of states, per eV and atom and averaged over about 0.1 eV, is highest (1.18) at −1.20 eV. It stays above half of that from −1.48 to −1.07 eV. Within 1.5 eV of the Fermi level it is lowest (0.083) at +0.65 eV."]}, "run_times": {"this_property": ["Our DFT code, r²SCAN single point with density of states, 2 runs (10 atoms, 2,541-point k-mesh for the density of states, spin-polarised): 40 s (396 k-points) and 60 s (1,377 k-points) on 16 vCPUs (AMD EPYC)."]}}